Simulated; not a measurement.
{"material": "amorphous Y₀.₈Ga₀.₂O₁.₅ on 4H-SiC", "family": "amorphous insulators on GaN and silicon carbide", "design": {"channel": "4H-SiC", "host": "Y", "guest": "Ga", "share": 0.2, "nitrogen": 0}, "what": "one periodic stack of amorphous Y₀.₈Ga₀.₂O₁.₅ and 4H-SiC(0001), with two interfaces", "formula": "Ga8Y32C120H24O72Si120", "method": "Quenched from the melt with the learned potential PET-MAD, and partly relaxed in r²SCAN with the channel's inner planes held. The barriers use this stack's line-up, HSE06 edges for the channel, and dielectric-dependent PBE0 edges for the vibrating glass. The channel is two mirrored halves, whose backs are capped with hydrogen and face each other across a gap.", "check_against_measurements": {"summary": "Barriers for holes were compared with 18 photoemission values from three groups, mostly of simple oxides on GaN. A change of insulator within one group's values was 0.63 eV off, against 1.03 eV for predicting no change, but among the metal oxides alone it was hardly better than predicting no change. Barriers for electrons failed the same check (1.6 eV off, no better than no change), and oxynitrides, the interface's own dipole and the other properties are unchecked.", "properties": {"barrier for holes": {"bar": "missed, with an error in a change of 0.63 eV, where 0.5 was allowed and predicting no change gives 1.03", "least_change_taken_as_resolved": "0.65 eV"}}, "failed": {"barrier for electrons": "an error in a change of 1.63 eV, against a bar of 0.50 and 1.60 for predicting no change"}}, "known_limit": "Against 12 measured cases on GaN and SiC, ten of this method's conduction edges were within about 0.8 eV, as often high as low. MgO's was about 3 eV too low, and that of an oxide of Al and Ti 1.5 eV too high. So a change in the barrier for electrons between insulators was no better than predicting none.", "caveats": ["By our own rule, a cell is partly crystallised if its cations' strongest Bragg peak is over half a perfect crystal's. Glassy ones have 0.15 to 0.4 of it, and some lie between.", "The hybrid's gaps of these glasses can miss those of real films by about 2 eV either way. Silica's is 9.9 eV against a measured 8.9 (Afanas'ev and Stesmans, 2000), and MgO's barriers on GaN are 2.3 eV for holes and 0.1 for electrons, against a measured 1.2 and 2.8 (Supardan and colleagues, 2019)."], "quench_ps": 14.1, "partly_crystallised": false, "strongest_bragg_peak_of_the_cations": 0.234, "barriers_ev": {"electrons": -0.048, "holes": 2.446}, "r2scan_gap_at_one_k_point_ev": 2.31, "largest_force_left_ev_angstrom": 0.091, "structure_from_learned_potential": {"lattice_angstrom": [[9.228, 5.328, 0.0], [-9.228, 5.328, 0.0], [0.0, 0.0, 45.662]], "sites_fractional": [["Si", 0.9938, 0.4996, 0.5989], ["Si", 0.1652, 0.8332, 0.6008], ["Si", 0.0006, 0.0047, 0.5986], ["Si", 0.1648, 0.337, 0.6014], ["Si", 0.332, 0.6689, 0.6013], ["Si", 0.3283, 0.1645, 0.6015], ["Si", 0.5004, 0.504, 0.6011], ["Si", 0.6662, 0.837, 0.5999], ["Si", 0.496, 0.9999, 0.6009], ["Si", 0.6616, 0.3317, 0.5998], ["Si", 0.8315, 0.6672, 0.5992], ["Si", 0.8305, 0.1676, 0.6007], ["C", 0.1647, 0.6666, 0.5868], ["C", 0.3301, 0.9999, 0.5866], ["C", 0.1667, 0.1706, 0.5865], ["C", 0.3334, 0.503, 0.5872], ["C", 0.4986, 0.8341, 0.5868], ["C", 0.4957, 0.3336, 0.5875], ["C", 0.6663, 0.6697, 0.5866], ["C", 0.8319, 0.0019, 0.5861], ["C", 0.6638, 0.1667, 0.5868], ["C", 0.8279, 0.4995, 0.5856], ["C", 0.999, 0.8344, 0.5867], ["C", 0.9971, 0.3338, 0.5867], ["Si", 0.1668, 0.6668, 0.5453], ["Si", 0.3327, 1.0, 0.5454], ["Si", 0.1672, 0.1678, 0.5452], ["Si", 0.3333, 0.5006, 0.5456], ["Si", 0.4996, 0.8332, 0.5453], ["Si", 0.4987, 0.3331, 0.5455], ["Si", 0.6663, 0.6672, 0.545], ["Si", 0.8328, 0.0004, 0.5449], ["Si", 0.6661, 0.1666, 0.5453], ["Si", 0.8321, 0.4996, 0.5446], ["Si", 0.0001, 0.8335, 0.545], ["Si", 0.9995, 0.3331, 0.5453], ["C", 0.1667, 0.5, 0.5313], ["C", 0.3333, 0.8333, 0.5313], ["C", 0.1667, 1.0, 0.5313], ["C", 0.3333, 0.3333, 0.5313], ["C", 0.5, 0.6667, 0.5313], ["C", 0.5, 0.1667, 0.5313], ["C", 0.6667, 0.5, 0.5313], ["C", 0.8333, 0.8333, 0.5313], ["C", 0.6667, 1.0, 0.5313], ["C", 0.8333, 0.3333, 0.5313], ["C", 0.0, 0.6667, 0.5313], ["C", 0.0, 0.1667, 0.5313], ["Si", 0.1667, 0.5, 0.4899], ["Si", 0.3333, 0.8333, 0.4899], ["Si", 0.1667, 1.0, 0.4899], ["Si", 0.3333, 0.3333, 0.4899], ["Si", 0.5, 0.6667, 0.4899], ["Si", 0.5, 0.1667, 0.4899], ["Si", 0.6667, 0.5, 0.4899], ["Si", 0.8333, 0.8333, 0.4899], ["Si", 0.6667, 1.0, 0.4899], ["Si", 0.8333, 0.3333, 0.4899], ["Si", 0.0, 0.6667, 0.4899], ["Si", 0.0, 0.1667, 0.4899], ["C", 0.1667, 0.6667, 0.4761], ["C", 0.3333, 0.0, 0.4761], ["C", 0.1667, 0.1667, 0.4761], ["C", 0.3333, 0.5, 0.4761], ["C", 0.5, 0.8333, 0.4761], ["C", 0.5, 0.3333, 0.4761], ["C", 0.6667, 0.6667, 0.4761], ["C", 0.8333, 0.0, 0.4761], ["C", 0.6667, 0.1667, 0.4761], ["C", 0.8333, 0.5, 0.4761], ["C", 0.0, 0.8333, 0.4761], ["C", 0.0, 0.3333, 0.4761], ["Si", 0.1667, 0.6667, 0.4347], ["Si", 0.3333, 0.0, 0.4347], ["Si", 0.1667, 0.1667, 0.4347], ["Si", 0.3333, 0.5, 0.4347], ["Si", 0.5, 0.8333, 0.4347], ["Si", 0.5, 0.3333, 0.4347], ["Si", 0.6667, 0.6667, 0.4347], ["Si", 0.8333, 0.0, 0.4347], ["Si", 0.6667, 0.1667, 0.4347], ["Si", 0.8333, 0.5, 0.4347], ["Si", 0.0, 0.8333, 0.4347], ["Si", 0.0, 0.3333, 0.4347], ["C", 1.0, 0.5, 0.4211], ["C", 0.1667, 0.8333, 0.4211], ["C", 0.0, 0.0, 0.4211], ["C", 0.1667, 0.3333, 0.4211], ["C", 0.3333, 0.6667, 0.4211], ["C", 0.3333, 0.1667, 0.4211], ["C", 0.5, 0.5, 0.4211], ["C", 0.6667, 0.8333, 0.4211], ["C", 0.5, 1.0, 0.4211], ["C", 0.6667, 0.3333, 0.4211], ["C", 0.8333, 0.6667, 0.4211], ["C", 0.8333, 0.1667, 0.4211], ["Si", 1.0, 0.5, 0.3796], ["Si", 0.1667, 0.8333, 0.3796], ["Si", 0.0, 0.0, 0.3796], ["Si", 0.1667, 0.3333, 0.3796], ["Si", 0.3333, 0.6667, 0.3796], ["Si", 0.3333, 0.1667, 0.3796], ["Si", 0.5, 0.5, 0.3796], ["Si", 0.6667, 0.8333, 0.3796], ["Si", 0.5, 1.0, 0.3796], ["Si", 0.6667, 0.3333, 0.3796], ["Si", 0.8333, 0.6667, 0.3796], ["Si", 0.8333, 0.1667, 0.3796], ["C", 0.1667, 0.6667, 0.3658], ["C", 0.3333, 0.0, 0.3658], ["C", 0.1667, 0.1667, 0.3658], ["C", 0.3333, 0.5, 0.3658], ["C", 0.5, 0.8333, 0.3658], ["C", 0.5, 0.3333, 0.3658], ["C", 0.6667, 0.6667, 0.3658], ["C", 0.8333, 0.0, 0.3658], ["C", 0.6667, 0.1667, 0.3658], ["C", 0.8333, 0.5, 0.3658], ["C", 0.0, 0.8333, 0.3658], ["C", 0.0, 0.3333, 0.3658], ["H", 0.1667, 0.6667, 0.3423], ["H", 0.3333, 0.0, 0.3423], ["H", 0.1667, 0.1667, 0.3423], ["H", 0.3333, 0.5, 0.3423], ["H", 0.5, 0.8333, 0.3423], ["H", 0.5, 0.3333, 0.3423], ["H", 0.6667, 0.6667, 0.3423], ["H", 0.8333, 0.0, 0.3423], ["H", 0.6667, 0.1667, 0.3423], ["H", 0.8333, 0.5, 0.3423], ["H", 0.0, 0.8333, 0.3423], ["H", 0.0, 0.3333, 0.3423], ["Si", 0.9997, 0.4964, 0.9974], ["Si", 0.1632, 0.8374, 0.998], ["Si", 0.9984, 0.0061, 0.999], ["Si", 0.1737, 0.3371, 0.0012], ["Si", 0.3339, 0.6698, 0.0077], ["Si", 0.3284, 0.163, 0.0003], ["Si", 0.5072, 0.512, 0.0004], ["Si", 0.6698, 0.8389, 0.9988], ["Si", 0.4978, 0.0029, 0.9988], ["Si", 0.6608, 0.334, 0.9977], ["Si", 0.8328, 0.668, 0.9988], ["Si", 0.8319, 0.1702, 0.9988], ["C", 0.1641, 0.668, 0.0121], ["C", 0.3308, 0.9983, 0.0136], ["C", 0.1662, 0.1678, 0.0145], ["C", 0.3378, 0.5054, 0.0151], ["C", 0.5013, 0.8369, 0.0134], ["C", 0.4967, 0.3365, 0.0128], ["C", 0.6714, 0.6737, 0.0142], ["C", 0.8322, 0.0046, 0.0134], ["C", 0.6648, 0.1695, 0.013], ["C", 0.8334, 0.4995, 0.0119], ["C", 0.9984, 0.8362, 0.0129], ["C", 0.0024, 0.3349, 0.0131], ["Si", 0.1651, 0.6668, 0.0553], ["Si", 0.3327, 0.9999, 0.0548], ["Si", 0.1661, 0.1661, 0.0553], ["Si", 0.3343, 0.5003, 0.0564], ["Si", 0.5012, 0.8348, 0.0556], ["Si", 0.4998, 0.3338, 0.0545], ["Si", 0.6684, 0.6682, 0.0551], ["Si", 0.8334, 0.0008, 0.0547], ["Si", 0.6664, 0.1677, 0.0544], ["Si", 0.833, 0.4992, 0.054], ["Si", 0.9996, 0.8342, 0.0544], ["Si", 0.9994, 0.333, 0.0546], ["C", 0.1667, 0.5, 0.0688], ["C", 0.3333, 0.8333, 0.0688], ["C", 0.1667, 1.0, 0.0688], ["C", 0.3333, 0.3333, 0.0688], ["C", 0.5, 0.6667, 0.0688], ["C", 0.5, 0.1667, 0.0688], ["C", 0.6667, 0.5, 0.0688], ["C", 0.8333, 0.8333, 0.0688], ["C", 0.6667, 1.0, 0.0688], ["C", 0.8333, 0.3333, 0.0688], ["C", 0.0, 0.6667, 0.0688], ["C", 0.0, 0.1667, 0.0688], ["Si", 0.1667, 0.5, 0.1103], ["Si", 0.3333, 0.8333, 0.1103], ["Si", 0.1667, 1.0, 0.1103], ["Si", 0.3333, 0.3333, 0.1103], ["Si", 0.5, 0.6667, 0.1103], ["Si", 0.5, 0.1667, 0.1103], ["Si", 0.6667, 0.5, 0.1103], ["Si", 0.8333, 0.8333, 0.1103], ["Si", 0.6667, 1.0, 0.1103], ["Si", 0.8333, 0.3333, 0.1103], ["Si", 0.0, 0.6667, 0.1103], ["Si", 0.0, 0.1667, 0.1103], ["C", 0.1667, 0.6667, 0.1241], ["C", 0.3333, 0.0, 0.1241], ["C", 0.1667, 0.1667, 0.1241], ["C", 0.3333, 0.5, 0.1241], ["C", 0.5, 0.8333, 0.1241], ["C", 0.5, 0.3333, 0.1241], ["C", 0.6667, 0.6667, 0.1241], ["C", 0.8333, 0.0, 0.1241], ["C", 0.6667, 0.1667, 0.1241], ["C", 0.8333, 0.5, 0.1241], ["C", 0.0, 0.8333, 0.1241], ["C", 0.0, 0.3333, 0.1241], ["Si", 0.1667, 0.6667, 0.1654], ["Si", 0.3333, 0.0, 0.1654], ["Si", 0.1667, 0.1667, 0.1654], ["Si", 0.3333, 0.5, 0.1654], ["Si", 0.5, 0.8333, 0.1654], ["Si", 0.5, 0.3333, 0.1654], ["Si", 0.6667, 0.6667, 0.1654], ["Si", 0.8333, 0.0, 0.1654], ["Si", 0.6667, 0.1667, 0.1654], ["Si", 0.8333, 0.5, 0.1654], ["Si", 0.0, 0.8333, 0.1654], ["Si", 0.0, 0.3333, 0.1654], ["C", 1.0, 0.5, 0.1791], ["C", 0.1667, 0.8333, 0.1791], ["C", 0.0, 0.0, 0.1791], ["C", 0.1667, 0.3333, 0.1791], ["C", 0.3333, 0.6667, 0.1791], ["C", 0.3333, 0.1667, 0.1791], ["C", 0.5, 0.5, 0.1791], ["C", 0.6667, 0.8333, 0.1791], ["C", 0.5, 1.0, 0.1791], ["C", 0.6667, 0.3333, 0.1791], ["C", 0.8333, 0.6667, 0.1791], ["C", 0.8333, 0.1667, 0.1791], ["Si", 1.0, 0.5, 0.2206], ["Si", 0.1667, 0.8333, 0.2206], ["Si", 0.0, 0.0, 0.2206], ["Si", 0.1667, 0.3333, 0.2206], ["Si", 0.3333, 0.6667, 0.2206], ["Si", 0.3333, 0.1667, 0.2206], ["Si", 0.5, 0.5, 0.2206], ["Si", 0.6667, 0.8333, 0.2206], ["Si", 0.5, 1.0, 0.2206], ["Si", 0.6667, 0.3333, 0.2206], ["Si", 0.8333, 0.6667, 0.2206], ["Si", 0.8333, 0.1667, 0.2206], ["C", 0.1667, 0.6667, 0.2344], ["C", 0.3333, 0.0, 0.2344], ["C", 0.1667, 0.1667, 0.2344], ["C", 0.3333, 0.5, 0.2344], ["C", 0.5, 0.8333, 0.2344], ["C", 0.5, 0.3333, 0.2344], ["C", 0.6667, 0.6667, 0.2344], ["C", 0.8333, 0.0, 0.2344], ["C", 0.6667, 0.1667, 0.2344], ["C", 0.8333, 0.5, 0.2344], ["C", 0.0, 0.8333, 0.2344], ["C", 0.0, 0.3333, 0.2344], ["H", 0.1667, 0.6667, 0.2578], ["H", 0.3333, 0.0, 0.2578], ["H", 0.1667, 0.1667, 0.2578], ["H", 0.3333, 0.5, 0.2578], ["H", 0.5, 0.8333, 0.2578], ["H", 0.5, 0.3333, 0.2578], ["H", 0.6667, 0.6667, 0.2578], ["H", 0.8333, 0.0, 0.2578], ["H", 0.6667, 0.1667, 0.2578], ["H", 0.8333, 0.5, 0.2578], ["H", 0.0, 0.8333, 0.2578], ["H", 0.0, 0.3333, 0.2578], ["O", 0.536, 0.8532, 0.7283], ["Y", 0.6355, 0.8975, 0.7729], ["O", 0.8278, 0.1564, 0.6365], ["Y", 0.4817, 0.2386, 0.6733], ["O", 0.8514, 0.1966, 0.9009], ["Y", 0.1347, 0.9706, 0.6686], ["O", 0.132, 0.4687, 0.8977], ["O", 0.88, 0.1168, 0.6936], ["O", 0.2971, 0.3516, 0.7879], ["O", 0.1468, 0.8326, 0.9624], ["O", 0.3394, 0.3165, 0.6896], ["O", 0.0512, 0.765, 0.6943], ["Y", 0.2118, 0.5048, 0.8134], ["O", 0.5529, 0.9913, 0.8952], ["O", 0.3204, 0.1509, 0.6373], ["O", 0.4551, 0.3962, 0.8418], ["Y", 0.636, 0.4339, 0.8759], ["Y", 0.3293, 0.4859, 0.6675], ["O", 0.9254, 0.8191, 0.9129], ["O", 0.894, 0.4353, 0.688], ["O", 0.011, 0.4956, 0.9614], ["Y", 0.4887, 0.058, 0.7312], ["O", 0.8559, 0.8705, 0.6799], ["O", 0.0905, 0.0496, 0.7247], ["O", 0.4054, 0.7243, 0.793], ["Y", 0.2966, 0.6374, 0.7438], ["O", 0.8732, 0.0736, 0.7797], ["O", 0.979, 0.0207, 0.8279], ["Ga", 0.9173, 0.1524, 0.8202], ["O", 0.5272, 0.5209, 0.904], ["O", 0.9154, 0.6791, 0.7627], ["O", 0.8244, 0.6553, 0.636], ["O", 0.6589, 0.3329, 0.6362], ["Y", 0.2343, 0.1638, 0.8209], ["Y", 0.5318, 0.5072, 0.7964], ["Ga", 0.8518, 0.0163, 0.6546], ["O", 0.3157, 0.1457, 0.9647], ["O", 0.2067, 0.357, 0.9667], ["O", 0.0029, 0.013, 0.6345], ["Y", 0.7318, 0.4603, 0.7339], ["O", 0.7858, 0.2796, 0.7367], ["Ga", 0.9011, 0.9788, 0.7147], ["Y", 0.9268, 0.3801, 0.8678], ["O", 0.0838, 0.5759, 0.8403], ["O", 0.3767, 0.8589, 0.8451], ["O", 0.9733, 0.5027, 0.6344], ["O", 0.4982, 0.0002, 0.9637], ["Y", 0.9664, 0.8808, 0.8656], ["O", 0.1622, 0.9747, 0.787], ["Y", 0.6962, 0.7194, 0.9318], ["Y", 0.5495, 0.7952, 0.8416], ["Y", 0.6464, 0.2268, 0.8096], ["O", 0.51, 0.2766, 0.7313], ["O", 0.7318, 0.8596, 0.8763], ["Y", 0.3273, 0.9031, 0.7993], ["O", 0.7784, 0.8413, 0.7414], ["O", 0.331, 0.6757, 0.6377], ["O", 0.0023, 0.0222, 0.9637], ["Ga", 0.6016, 0.7169, 0.7226], ["O", 0.1706, 0.3959, 0.7328], ["O", 0.4201, 0.1165, 0.8254], ["O", 0.6374, 0.3257, 0.962], ["O", 0.194, 0.0697, 0.8663], ["Y", 0.289, 0.3868, 0.877], ["O", 0.9216, 0.7342, 0.8285], ["O", 0.8336, 0.1841, 0.963], ["O", 0.6765, 0.8446, 0.6371], ["O", 0.5553, 0.6874, 0.6841], ["O", 0.1694, 0.3501, 0.6365], ["Y", 0.2313, 0.6861, 0.8762], ["O", 0.6108, 0.1172, 0.689], ["Y", 0.9207, 0.5558, 0.8047], ["O", 0.1897, 0.8406, 0.8988], ["O", 0.5196, 0.5362, 0.9651], ["Y", 0.9118, 0.8623, 0.7917], ["Ga", 0.729, 0.0303, 0.881], ["O", 0.3269, 0.0241, 0.6965], ["Y", 0.2971, 0.287, 0.7352], ["O", 0.6676, 0.843, 0.9636], ["Ga", 0.8038, 0.2393, 0.696], ["Y", 0.3824, 0.0365, 0.8739], ["Y", 0.1409, 0.0066, 0.9322], ["Y", 0.432, 0.3434, 0.9392], ["O", 0.4981, 0.563, 0.747], ["O", 0.2928, 0.8484, 0.7506], ["O", 0.1065, 0.3014, 0.8411], ["Y", 0.1039, 0.8496, 0.7377], ["O", 0.2925, 0.6578, 0.6947], ["O", 0.2094, 0.2427, 0.9155], ["O", 0.6792, 0.4252, 0.7843], ["O", 0.7581, 0.3968, 0.8418], ["O", 0.826, 0.6611, 0.9627], ["Y", 0.986, 0.6526, 0.9318], ["Ga", 0.8069, 0.483, 0.6569], ["Y", 0.041, 0.3037, 0.9353], ["O", 0.5478, 0.0413, 0.7791], ["O", 0.3615, 0.598, 0.8538], ["Y", 0.4917, 0.8633, 0.6707], ["O", 0.5124, 0.2375, 0.9024], ["O", 0.854, 0.4977, 0.8972], ["Y", 0.6436, 0.1549, 0.9338], ["O", 0.9042, 0.3161, 0.8053], ["O", 0.693, 0.5177, 0.6852], ["O", 0.1023, 0.5419, 0.7751], ["O", 0.668, 0.7537, 0.8052], ["Ga", 0.6935, 0.6743, 0.6615], ["O", 0.1577, 0.8264, 0.6368], ["Y", 0.1189, 0.6446, 0.6686], ["O", 0.734, 0.0812, 0.84], ["O", 0.49, 0.9931, 0.636], ["O", 0.5148, 0.5219, 0.6371], ["Y", 0.9749, 0.3048, 0.7591]]}, "structure_after_r2scan": {"lattice_angstrom": [[9.228, 5.328, 0.0], [-9.228, 5.328, 0.0], [0.0, 0.0, 45.662]], "sites_fractional": [["Si", 0.9935, 0.4964, 0.5994], ["Si", 0.1658, 0.8302, 0.6003], ["Si", 0.0024, 0.0017, 0.5988], ["Si", 0.1664, 0.3345, 0.6015], ["Si", 0.3322, 0.6656, 0.6009], ["Si", 0.3288, 0.1604, 0.6012], ["Si", 0.5013, 0.5014, 0.6008], ["Si", 0.6672, 0.8343, 0.5999], ["Si", 0.4976, 0.9993, 0.601], ["Si", 0.6633, 0.3299, 0.5999], ["Si", 0.8322, 0.6645, 0.5991], ["Si", 0.8323, 0.1646, 0.6013], ["C", 0.1644, 0.6632, 0.5869], ["C", 0.3313, 0.997, 0.5863], ["C", 0.1675, 0.1682, 0.5865], ["C", 0.3341, 0.5004, 0.587], ["C", 0.4995, 0.8328, 0.5872], ["C", 0.4967, 0.331, 0.5876], ["C", 0.667, 0.6676, 0.5866], ["C", 0.8333, 0.9995, 0.5864], ["C", 0.6659, 0.1652, 0.587], ["C", 0.829, 0.4974, 0.5857], ["C", 0.9997, 0.8321, 0.5866], ["C", 0.9981, 0.3317, 0.5871], ["Si", 0.1665, 0.666, 0.5453], ["Si", 0.3329, 0.9994, 0.5452], ["Si", 0.1673, 0.1674, 0.5453], ["Si", 0.3334, 0.5, 0.5455], ["Si", 0.4998, 0.8331, 0.5454], ["Si", 0.4988, 0.3326, 0.5456], ["Si", 0.6665, 0.6669, 0.545], ["Si", 0.8332, 0.0, 0.545], ["Si", 0.6666, 0.1664, 0.5454], ["Si", 0.8323, 0.4992, 0.5447], ["Si", 0.0001, 0.8331, 0.545], ["Si", 0.9996, 0.3328, 0.5455], ["C", 0.1667, 0.5, 0.5313], ["C", 0.3333, 0.8333, 0.5313], ["C", 0.1667, 1.0, 0.5313], ["C", 0.3333, 0.3333, 0.5313], ["C", 0.5, 0.6667, 0.5313], ["C", 0.5, 0.1667, 0.5313], ["C", 0.6667, 0.5, 0.5313], ["C", 0.8333, 0.8333, 0.5313], ["C", 0.6667, 1.0, 0.5313], ["C", 0.8333, 0.3333, 0.5313], ["C", 0.0, 0.6667, 0.5313], ["C", 0.0, 0.1667, 0.5313], ["Si", 0.1667, 0.5, 0.4899], ["Si", 0.3333, 0.8333, 0.4899], ["Si", 0.1667, 1.0, 0.4899], ["Si", 0.3333, 0.3333, 0.4899], ["Si", 0.5, 0.6667, 0.4899], ["Si", 0.5, 0.1667, 0.4899], ["Si", 0.6667, 0.5, 0.4899], ["Si", 0.8333, 0.8333, 0.4899], ["Si", 0.6667, 1.0, 0.4899], ["Si", 0.8333, 0.3333, 0.4899], ["Si", 0.0, 0.6667, 0.4899], ["Si", 0.0, 0.1667, 0.4899], ["C", 0.1667, 0.6667, 0.4761], ["C", 0.3333, 0.0, 0.4761], ["C", 0.1667, 0.1667, 0.4761], ["C", 0.3333, 0.5, 0.4761], ["C", 0.5, 0.8333, 0.4761], ["C", 0.5, 0.3333, 0.4761], ["C", 0.6667, 0.6667, 0.4761], ["C", 0.8333, 0.0, 0.4761], ["C", 0.6667, 0.1667, 0.4761], ["C", 0.8333, 0.5, 0.4761], ["C", 0.0, 0.8333, 0.4761], ["C", 0.0, 0.3333, 0.4761], ["Si", 0.1667, 0.6667, 0.4347], ["Si", 0.3333, 0.0, 0.4347], ["Si", 0.1667, 0.1667, 0.4347], ["Si", 0.3333, 0.5, 0.4347], ["Si", 0.5, 0.8333, 0.4347], ["Si", 0.5, 0.3333, 0.4347], ["Si", 0.6667, 0.6667, 0.4347], ["Si", 0.8333, 0.0, 0.4347], ["Si", 0.6667, 0.1667, 0.4347], ["Si", 0.8333, 0.5, 0.4347], ["Si", 0.0, 0.8333, 0.4347], ["Si", 0.0, 0.3333, 0.4347], ["C", 1.0, 0.5, 0.4211], ["C", 0.1667, 0.8333, 0.4211], ["C", 0.0, 0.0, 0.4211], ["C", 0.1667, 0.3333, 0.4211], ["C", 0.3333, 0.6667, 0.4211], ["C", 0.3333, 0.1667, 0.4211], ["C", 0.5, 0.5, 0.4211], ["C", 0.6667, 0.8333, 0.4211], ["C", 0.5, 1.0, 0.4211], ["C", 0.6667, 0.3333, 0.4211], ["C", 0.8333, 0.6667, 0.4211], ["C", 0.8333, 0.1667, 0.4211], ["Si", 1.0, 0.5, 0.3796], ["Si", 0.1667, 0.8333, 0.3796], ["Si", 0.0, 0.0, 0.3796], ["Si", 0.1667, 0.3333, 0.3796], ["Si", 0.3333, 0.6667, 0.3796], ["Si", 0.3333, 0.1667, 0.3796], ["Si", 0.5, 0.5, 0.3796], ["Si", 0.6667, 0.8333, 0.3796], ["Si", 0.5, 1.0, 0.3796], ["Si", 0.6667, 0.3333, 0.3796], ["Si", 0.8333, 0.6667, 0.3796], ["Si", 0.8333, 0.1667, 0.3796], ["C", 0.1667, 0.6667, 0.3658], ["C", 0.3333, 0.0, 0.3658], ["C", 0.1667, 0.1667, 0.3658], ["C", 0.3333, 0.5, 0.3658], ["C", 0.5, 0.8333, 0.3658], ["C", 0.5, 0.3333, 0.3658], ["C", 0.6667, 0.6667, 0.3658], ["C", 0.8333, 0.0, 0.3658], ["C", 0.6667, 0.1667, 0.3658], ["C", 0.8333, 0.5, 0.3658], ["C", 0.0, 0.8333, 0.3658], ["C", 0.0, 0.3333, 0.3658], ["H", 0.1667, 0.6667, 0.3423], ["H", 0.3333, 0.0, 0.3423], ["H", 0.1667, 0.1667, 0.3423], ["H", 0.3333, 0.5, 0.3423], ["H", 0.5, 0.8333, 0.3423], ["H", 0.5, 0.3333, 0.3423], ["H", 0.6667, 0.6667, 0.3423], ["H", 0.8333, 0.0, 0.3423], ["H", 0.6667, 0.1667, 0.3423], ["H", 0.8333, 0.5, 0.3423], ["H", 0.0, 0.8333, 0.3423], ["H", 0.0, 0.3333, 0.3423], ["Si", 0.0008, 0.4952, 0.998], ["Si", 0.1645, 0.8353, 0.9982], ["Si", 0.9992, 0.0062, 0.9992], ["Si", 0.1738, 0.3367, 0.0015], ["Si", 0.3345, 0.6688, 0.0075], ["Si", 0.3294, 0.1622, 0.0009], ["Si", 0.5064, 0.5099, 0.9999], ["Si", 0.6698, 0.8364, 0.9984], ["Si", 0.4981, 0.001, 0.9989], ["Si", 0.6625, 0.3325, 0.9979], ["Si", 0.8328, 0.6663, 0.9986], ["Si", 0.8334, 0.1692, 0.9991], ["C", 0.165, 0.6671, 0.0125], ["C", 0.3315, 0.9971, 0.0137], ["C", 0.1669, 0.1672, 0.0147], ["C", 0.3383, 0.5047, 0.0151], ["C", 0.5021, 0.8357, 0.0132], ["C", 0.4979, 0.3354, 0.0127], ["C", 0.6711, 0.6716, 0.0138], ["C", 0.8323, 0.0027, 0.0132], ["C", 0.6658, 0.1681, 0.013], ["C", 0.8339, 0.4988, 0.0119], ["C", 0.999, 0.8355, 0.0124], ["C", 0.0026, 0.3336, 0.0135], ["Si", 0.1655, 0.6667, 0.0553], ["Si", 0.3327, 0.9994, 0.0549], ["Si", 0.166, 0.166, 0.0553], ["Si", 0.3345, 0.5004, 0.0563], ["Si", 0.5012, 0.8343, 0.0555], ["Si", 0.5, 0.3337, 0.0545], ["Si", 0.6683, 0.6678, 0.0548], ["Si", 0.8333, 0.0003, 0.0546], ["Si", 0.6665, 0.1674, 0.0544], ["Si", 0.8329, 0.499, 0.054], ["Si", 0.9996, 0.8342, 0.0542], ["Si", 0.9995, 0.3327, 0.0548], ["C", 0.1667, 0.5, 0.0688], ["C", 0.3333, 0.8333, 0.0688], ["C", 0.1667, 1.0, 0.0688], ["C", 0.3333, 0.3333, 0.0688], ["C", 0.5, 0.6667, 0.0688], ["C", 0.5, 0.1667, 0.0688], ["C", 0.6667, 0.5, 0.0688], ["C", 0.8333, 0.8333, 0.0688], ["C", 0.6667, 1.0, 0.0688], ["C", 0.8333, 0.3333, 0.0688], ["C", 0.0, 0.6667, 0.0688], ["C", 0.0, 0.1667, 0.0688], ["Si", 0.1667, 0.5, 0.1103], ["Si", 0.3333, 0.8333, 0.1103], ["Si", 0.1667, 1.0, 0.1103], ["Si", 0.3333, 0.3333, 0.1103], ["Si", 0.5, 0.6667, 0.1103], ["Si", 0.5, 0.1667, 0.1103], ["Si", 0.6667, 0.5, 0.1103], ["Si", 0.8333, 0.8333, 0.1103], ["Si", 0.6667, 1.0, 0.1103], ["Si", 0.8333, 0.3333, 0.1103], ["Si", 0.0, 0.6667, 0.1103], ["Si", 0.0, 0.1667, 0.1103], ["C", 0.1667, 0.6667, 0.1241], ["C", 0.3333, 0.0, 0.1241], ["C", 0.1667, 0.1667, 0.1241], ["C", 0.3333, 0.5, 0.1241], ["C", 0.5, 0.8333, 0.1241], ["C", 0.5, 0.3333, 0.1241], ["C", 0.6667, 0.6667, 0.1241], ["C", 0.8333, 0.0, 0.1241], ["C", 0.6667, 0.1667, 0.1241], ["C", 0.8333, 0.5, 0.1241], ["C", 0.0, 0.8333, 0.1241], ["C", 0.0, 0.3333, 0.1241], ["Si", 0.1667, 0.6667, 0.1654], ["Si", 0.3333, 0.0, 0.1654], ["Si", 0.1667, 0.1667, 0.1654], ["Si", 0.3333, 0.5, 0.1654], ["Si", 0.5, 0.8333, 0.1654], ["Si", 0.5, 0.3333, 0.1654], ["Si", 0.6667, 0.6667, 0.1654], ["Si", 0.8333, 0.0, 0.1654], ["Si", 0.6667, 0.1667, 0.1654], ["Si", 0.8333, 0.5, 0.1654], ["Si", 0.0, 0.8333, 0.1654], ["Si", 0.0, 0.3333, 0.1654], ["C", 1.0, 0.5, 0.1791], ["C", 0.1667, 0.8333, 0.1791], ["C", 0.0, 0.0, 0.1791], ["C", 0.1667, 0.3333, 0.1791], ["C", 0.3333, 0.6667, 0.1791], ["C", 0.3333, 0.1667, 0.1791], ["C", 0.5, 0.5, 0.1791], ["C", 0.6667, 0.8333, 0.1791], ["C", 0.5, 1.0, 0.1791], ["C", 0.6667, 0.3333, 0.1791], ["C", 0.8333, 0.6667, 0.1791], ["C", 0.8333, 0.1667, 0.1791], ["Si", 1.0, 0.5, 0.2206], ["Si", 0.1667, 0.8333, 0.2206], ["Si", 0.0, 0.0, 0.2206], ["Si", 0.1667, 0.3333, 0.2206], ["Si", 0.3333, 0.6667, 0.2206], ["Si", 0.3333, 0.1667, 0.2206], ["Si", 0.5, 0.5, 0.2206], ["Si", 0.6667, 0.8333, 0.2206], ["Si", 0.5, 1.0, 0.2206], ["Si", 0.6667, 0.3333, 0.2206], ["Si", 0.8333, 0.6667, 0.2206], ["Si", 0.8333, 0.1667, 0.2206], ["C", 0.1667, 0.6667, 0.2344], ["C", 0.3333, 0.0, 0.2344], ["C", 0.1667, 0.1667, 0.2344], ["C", 0.3333, 0.5, 0.2344], ["C", 0.5, 0.8333, 0.2344], ["C", 0.5, 0.3333, 0.2344], ["C", 0.6667, 0.6667, 0.2344], ["C", 0.8333, 0.0, 0.2344], ["C", 0.6667, 0.1667, 0.2344], ["C", 0.8333, 0.5, 0.2344], ["C", 0.0, 0.8333, 0.2344], ["C", 0.0, 0.3333, 0.2344], ["H", 0.1667, 0.6667, 0.2578], ["H", 0.3333, 0.0, 0.2578], ["H", 0.1667, 0.1667, 0.2578], ["H", 0.3333, 0.5, 0.2578], ["H", 0.5, 0.8333, 0.2578], ["H", 0.5, 0.3333, 0.2578], ["H", 0.6667, 0.6667, 0.2578], ["H", 0.8333, 0.0, 0.2578], ["H", 0.6667, 0.1667, 0.2578], ["H", 0.8333, 0.5, 0.2578], ["H", 0.0, 0.8333, 0.2578], ["H", 0.0, 0.3333, 0.2578], ["O", 0.5332, 0.8028, 0.7327], ["Y", 0.648, 0.867, 0.7741], ["O", 0.8313, 0.1505, 0.6372], ["Y", 0.4867, 0.1886, 0.6701], ["O", 0.8575, 0.1717, 0.9002], ["Y", 0.1383, 0.9601, 0.6687], ["O", 0.1383, 0.4408, 0.8968], ["O", 0.9102, 0.1154, 0.6945], ["O", 0.3112, 0.3254, 0.7868], ["O", 0.1492, 0.8271, 0.9623], ["O", 0.3494, 0.2839, 0.6878], ["O", 0.0488, 0.7474, 0.6938], ["Y", 0.2235, 0.475, 0.8125], ["O", 0.5578, 0.984, 0.8971], ["O", 0.3197, 0.1397, 0.6368], ["O", 0.4687, 0.3712, 0.8409], ["Y", 0.648, 0.4174, 0.8755], ["Y", 0.3331, 0.4606, 0.6686], ["O", 0.9347, 0.813, 0.9124], ["O", 0.8742, 0.4102, 0.6895], ["O", 0.0126, 0.4941, 0.9621], ["Y", 0.4947, 0.02, 0.7308], ["O", 0.8557, 0.8599, 0.6792], ["O", 0.1048, 0.0262, 0.7224], ["O", 0.4118, 0.6915, 0.7926], ["Y", 0.2979, 0.6164, 0.7427], ["O", 0.8893, 0.0429, 0.7811], ["O", 0.987, 0.9849, 0.8306], ["Ga", 0.9274, 0.1193, 0.8212], ["O", 0.5399, 0.5048, 0.9033], ["O", 0.9216, 0.6504, 0.7639], ["O", 0.8248, 0.65, 0.6357], ["O", 0.6615, 0.3286, 0.6364], ["Y", 0.2455, 0.1379, 0.8192], ["Y", 0.5467, 0.474, 0.7958], ["Ga", 0.857, 0.0105, 0.6548], ["O", 0.3179, 0.1436, 0.9653], ["O", 0.2061, 0.3565, 0.9671], ["O", 0.007, 0.0067, 0.6349], ["Y", 0.7293, 0.4352, 0.7326], ["O", 0.7992, 0.252, 0.7379], ["Ga", 0.9126, 0.9622, 0.7141], ["Y", 0.9352, 0.358, 0.8685], ["O", 0.095, 0.5467, 0.8395], ["O", 0.3938, 0.8333, 0.8456], ["O", 0.9719, 0.4958, 0.6352], ["O", 0.4971, 0.9966, 0.9638], ["Y", 0.0106, 0.8548, 0.8669], ["O", 0.1682, 0.9445, 0.7876], ["Y", 0.6959, 0.7151, 0.9301], ["Y", 0.5578, 0.7583, 0.8425], ["Y", 0.6585, 0.1933, 0.8093], ["O", 0.5172, 0.2341, 0.7279], ["O", 0.7012, 0.8209, 0.8819], ["Y", 0.3364, 0.8722, 0.7994], ["O", 0.7937, 0.8225, 0.7408], ["O", 0.332, 0.6704, 0.6373], ["O", 0.0049, 0.0266, 0.9635], ["Ga", 0.6175, 0.6852, 0.7224], ["O", 0.1928, 0.3756, 0.7327], ["O", 0.428, 0.0856, 0.8242], ["O", 0.6421, 0.3218, 0.962], ["O", 0.2204, 0.0711, 0.8662], ["Y", 0.2912, 0.347, 0.8758], ["O", 0.9352, 0.7004, 0.8296], ["O", 0.8377, 0.1818, 0.9632], ["O", 0.6766, 0.8402, 0.6373], ["O", 0.5556, 0.6733, 0.6848], ["O", 0.1727, 0.3457, 0.6368], ["Y", 0.2408, 0.6577, 0.8755], ["O", 0.6265, 0.0749, 0.6901], ["Y", 0.9279, 0.5208, 0.804], ["O", 0.1845, 0.8174, 0.8923], ["O", 0.5183, 0.5298, 0.9645], ["Y", 0.9208, 0.8299, 0.7941], ["Ga", 0.7253, 0.004, 0.8819], ["O", 0.3405, 0.9741, 0.6918], ["Y", 0.3157, 0.2629, 0.7334], ["O", 0.669, 0.8379, 0.963], ["Ga", 0.8133, 0.219, 0.6972], ["Y", 0.3964, 0.0189, 0.8731], ["Y", 0.1432, 0.0017, 0.9343], ["Y", 0.4486, 0.337, 0.9392], ["O", 0.5504, 0.5196, 0.7448], ["O", 0.293, 0.8226, 0.7504], ["O", 0.1165, 0.2685, 0.8394], ["Y", 0.1006, 0.8204, 0.7378], ["O", 0.2879, 0.6317, 0.6944], ["O", 0.2169, 0.2273, 0.9166], ["O", 0.6887, 0.3874, 0.7843], ["O", 0.7629, 0.3613, 0.8424], ["O", 0.8271, 0.6581, 0.9624], ["Y", 0.983, 0.64, 0.9328], ["Ga", 0.8079, 0.4783, 0.6579], ["Y", 0.0449, 0.2828, 0.9354], ["O", 0.5549, 0.0065, 0.7788], ["O", 0.3644, 0.5632, 0.8534], ["Y", 0.4892, 0.846, 0.6685], ["O", 0.5206, 0.2247, 0.9022], ["O", 0.866, 0.482, 0.8971], ["Y", 0.6493, 0.1459, 0.9345], ["O", 0.9121, 0.2824, 0.8052], ["O", 0.7055, 0.5241, 0.6862], ["O", 0.1075, 0.5097, 0.7748], ["O", 0.676, 0.7184, 0.8057], ["Ga", 0.6936, 0.6669, 0.6609], ["O", 0.1585, 0.82, 0.6363], ["Y", 0.1287, 0.6397, 0.6671], ["O", 0.7391, 0.0417, 0.84], ["O", 0.4943, 0.9992, 0.6365], ["O", 0.5161, 0.5195, 0.6368], ["Y", 0.9889, 0.2753, 0.7588]]}, "definitions": "The barrier for holes is the channel's valence edge less the insulator's, and that for electrons is the insulator's conduction edge less the channel's. By our own rule, the glass's valence edge passes over one filled level for every 20 anions, which in oxides usually puts it 0.2 to 0.7 eV under the highest, and with nitrogen can put it further. Its conduction edge passes over up to as many empty levels that are spread over fewer than ten atoms.", "run_times": ["r²SCAN and HSE06 on the channel's crystal (8 atoms): 8 s on 16 vCPUs (Intel Xeon).", "melt, quench and vibrations of the glass with PET-MAD, 6 runs (100 atoms): 1,269 to 1,953 s each on 4 vCPUs (AMD EPYC).", "r²SCAN relaxation of the glass in the DFT code, 6 runs (100 atoms): 99 to 642 s each on 16 vCPUs (AMD EPYC, Intel Xeon).", "levels of the glass in the DFT code, once with HSE06 and twice with dielectric-dependent PBE0, 6 runs (100 atoms): 203 to 307 s each on 16 vCPUs (AMD EPYC).", "melt and quench of the insulator on the channel with PET-MAD, 10 runs (280 atoms): 1,130 to 2,402 s each on 16 vCPUs (AMD EPYC).", "r²SCAN relaxation of the stack in the DFT code, 10 runs (376 atoms): 203 to 528 s each on 16 vCPUs (AMD EPYC, Intel Xeon)."]}